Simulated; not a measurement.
{"formula": "Pb3Zr2TiO9", "space_group": "P3m1", "property": "Bader charges", "method": {"name": "r²SCAN, with Bader's analysis of the density", "program": "our DFT code", "known_error": "In our tests on over 100 crystals, our DFT code's and VASP's mean charges of an element differed by 0.01 e in the median, and by about 0.3 e at most, in perchlorates, where our DFT code's match a calculation with all the electrons."}, "notes": ["Sites are numbered by element in the order of the structure's list, and are given only where an element's atoms differ by 0.05 e or more.", "A Bader charge is not an oxidation state: in a salt it's usually smaller, and in an alloy it also counts how the atoms share the space.", "Our own script averages the atoms' charges, and gives any maximum of the density on a bond between two like atoms of a non-metal or metalloid to those atoms.", "The values leave out spin–orbit coupling.", "The remaining notes are on the crystal's structure and ground state.", "In a wide-gap oxide of Ti, V, Nb, Ta, Mo or W, the gap in r²SCAN is typically 0 to 15% below the measured edge of absorption, by our tests.", "With spin–orbit coupling a gap in r²SCAN is usually too narrow, so it needn't be nearer the real one than the gap without."], "values": {"mean_charges_e": {"Pb": 1.39, "Zr": 2.65, "Ti": 2.35, "O": -1.31}, "charges_of_unlike_sites_e": {"O1": -1.34, "O2": -1.28, "O3": -1.31}, "mean_basin_volumes_Å3": {"Pb": 20.8, "Zr": 10.0, "Ti": 7.0, "O": 13.3}}, "structure": {"cell": {"a": 5.787, "c": 7.201}, "sites": [["Pb", "1a", 0, 0, 0], ["Pb", "1b", "1/3", "2/3", 0.3345], ["Pb", "1c", "2/3", "1/3", 0.6543], ["Zr", "1a", 0, 0, 0.535], ["Zr", "1b", "1/3", "2/3", 0.88], ["Ti", "1c", "2/3", "1/3", 0.2056], ["O", "3d", 0.1593, 0.8407, 0.7409], ["O", "3d", 0.4997, 0.5003, 0.0823], ["O", "3d", 0.8225, 0.1775, 0.3996]], "relaxed_in": "r²SCAN", "starting_structure": "a calculated one from the Materials Project"}, "ground_state": {"method": "r²SCAN", "program": "our DFT code", "energy_above_hull_meV_per_atom": 36, "magnetic_order": "none"}, "notes_on_the_results": {"notes": ["The remaining notes are on the crystal's structure and ground state.", "Another structure of this formula, one from the Materials Project in space group Cm, lies 9 meV per atom below the crystal."]}, "run_times": {"this_property": ["Our DFT code, r²SCAN single point with Bader charges (15 atoms, 240 k-points): 21 s on 4 vCPUs (AMD EPYC)."]}}